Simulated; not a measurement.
{"formula": "MnC6H2O4N2·2H2O", "space_group": "P-1", "property": "band gap", "method": {"name": "HSE06, without phonons or spin–orbit coupling", "program": "dft", "known_error": "In our tests on eight chalcogenides of divalent manganese, HSE06 missed the measured gap by 0.3 eV on average, and was about 1 eV too narrow in the one oxide."}, "notes": ["Whether the gap is direct is judged in the zone of the magnetic cell, which is twice as large as the crystal's primitive cell and folds its bands.", "The remaining notes are on the crystal's structure and ground state.", "r²SCAN+rVV10 can choose the wrong magnetic order, or give one to a crystal that really has none."], "values": {"band_gap_eV": 2.3, "gap_type": "indirect, but nearly direct", "least_direct_gap_eV": 2.32}, "structure": {"cell": {"a": 4.892, "b": 6.432, "c": 7.274, "alpha": 101.4, "beta": 102.89, "gamma": 111.92}, "sites": [["Mn", "1a", 0, 0, 0], ["C", "2i", 0.0946, 0.8747, 0.3823], ["C", "2i", 0.1034, 0.8559, 0.5707], ["C", "2i", 0.216, 0.7414, 0.2531], ["O", "2i", 0.194, 0.7683, 0.0827], ["O", "2i", 0.3339, 0.6225, 0.3245], ["O", "2i", 0.455, 0.2949, 0.1326], ["N", "2i", 0.01, 0.9823, 0.6878], ["H", "2i", 0.193, 0.7423, 0.6275], ["H", "2i", 0.4025, 0.6819, 0.9457], ["H", "2i", 0.4419, 0.4411, 0.1945]], "relaxed_in": "r²SCAN+rVV10", "starting_structure": "a measured one from the Crystallography Open Database"}, "ground_state": {"method": "r²SCAN+rVV10", "program": "dft", "energy_above_hull_meV_per_atom": 161, "band_gap_eV": 0.61, "magnetic_order": "antiferromagnetic"}, "notes_on_the_results": {"notes": ["The remaining notes are on the crystal's structure and ground state.", "Its volume ends 7% smaller than in the measured structure from which it began. The calculation leaves out thermal and zero-point expansion."]}, "run_times": {"this_property": ["HSE06 single point with band energies (42 atoms, 24 k-points, bands at 4 k-points, spin-polarised): 81 s on 16 vCPUs (AMD EPYC)."]}}